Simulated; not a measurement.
{"property": "how strain changes a point defect's energies", "host": "B2 NiAl", "formula": "NiAl", "defect": "Nb on a site of Al", "symbol": "Nb_Al", "method": "Plane-wave PAW DFT, in a supercell of 128 sites with 6×6×6 k-points, Methfessel–Paxton smearing of 0.2 eV and the defect's own symmetry, at 0 K and without vibrations, dispersion or spin–orbit coupling. It started on that site and was rattled and relaxed, and no other site was searched. PBEsol relaxed the atoms to 0.005 eV/Å without strain, and to 0.01 at each strain of the series. r²SCAN and RPBE each moved the atoms again, without strain. Each method has its own lattice and elastic constants, and its cutoff's middle is 390 eV in PBEsol, 570 eV in r²SCAN and 390 eV in RPBE. Each relaxed cell was searched for lower electronic states of that symmetry. A strained one starts from the unstrained structure and magnetic order, so another form may come lower under strain. Dipoles come from the stress less the perfect supercell's, averaged over the defect's own symmetry.", "known_error": "On about 4×4×4 k-points the main method (PBEsol, or RPBE in Fe, Co and Ni) missed 63 measured volumes of solutes and vacancies in elemental metals by just over 25% of their mean size on average, with every clear sign right, which narrowly fails a mark that was set beforehand. It was worst in iron and for both vacancies that were checked, whose contractions came out about twice the measured ones. No compound was checked. The series' departures from straight lines depend on the k-mesh, and are unsure.", "definitions": "Strain and stress are positive in tension. The conventional cell's a lies along x and its b in the plane of x and y, and tensors are listed as xx, yy, zz, yz, xz and xy. The elastic dipole is minus the formation energy's slope in the strain, with the atoms' chemical potentials fixed. The relaxation volume is that energy's slope in the pressure, where 1 Å³ is 6.24 meV/GPa. It's the crystal's change of volume at a fixed number of sites. An atom's listed neighbours are only its nearest, and may leave out bonds that are over about a tenth longer. Under biaxial strain the crystal is a film on the named plane with a free face, and under uniaxial stress a bar along the named direction with free sides, both by linear elasticity.", "notes": [], "host_crystal": {"space_group": "Pm-3m", "a_b_c_Å": {"PBEsol": [2.862, 2.862, 2.862], "r²SCAN": [2.864, 2.864, 2.864], "RPBE": [2.916, 2.916, 2.916]}, "volume_per_atom_Å3": {"PBEsol": 11.72, "r²SCAN": 11.74, "RPBE": 12.4}, "bulk_modulus_GPa": {"PBEsol": 173, "r²SCAN": 176, "RPBE": 149}, "elastic_constants_in_PBEsol_GPa": {"C11": 225, "C12": 147, "C44": 128}}, "structure_in_PBEsol": {"point_group_within_0.04_Å": "m-3m", "in_words": "One Nb has 8 Ni at 2.51 Å, and lies on a site of Al, which in the perfect crystal has 8 neighbours at a mean 2.48 Å.", "nearest_atoms_Å": ["Nb 0.00 0.00 0.00", "Ni -1.45 -1.45 -1.45", "Ni -1.45 -1.45 1.45", "Ni 1.45 -1.45 -1.45", "Ni 1.45 -1.45 1.45", "Ni -1.45 1.45 -1.45", "Ni 1.45 1.45 -1.45", "Ni -1.45 1.45 1.45", "Ni 1.45 1.45 1.45"]}, "Bader_charges_and_volumes_in_PBEsol": "Nb +0.97 e and 12.9 Å³; the perfect host's Al +1.74 e and 6.2 Å³; the perfect host's Ni -1.74 e and 17.2 Å³", "elastic_dipole_eV": {"PBEsol": [7.1, 7.1, 7.1, 0.0, 0.0, 0.0], "r²SCAN": [7.8, 7.8, 7.8, 0.0, 0.0, 0.0], "RPBE": [6.4, 6.4, 6.4, 0.0, 0.0, 0.0]}, "relaxation_volume_Å3": {"PBEsol": 6.6, "r²SCAN": 7.1, "RPBE": 6.9}, "slopes_of_the_formation_energy": {"meV_per_%_of_biaxial_strain": {"(0 0 1)": {"PBEsol": -49, "r²SCAN": -56, "RPBE": -44}}, "meV_per_%_of_strain_under_uniaxial_stress": {"[1 0 0]": {"PBEsol": -15, "r²SCAN": -17, "RPBE": -13}}}, "agreement_of_the_methods": "Each of the defect's volumes and slopes has 3 methods. Of the 3 that aren't close to zero, they agree on every sign, and their range is a median 22% of the largest size.", "series_in_PBEsol": {"hydrostatic_pressure": {"volume_change_%": [-1.5, 0.0, 1.5], "pressure_GPa": [2.68, 0.0, -2.5], "defect": {"change_in_formation_energy_meV": [109, 0, -103], "mean_distance_from_Nb_to_its_8_nearest_Ni_Å": [2.499, 2.51, 2.522]}}, "biaxial_strain_on_(0 0 1)": {"strain_%": [-2.0, -1.0, 0.0, 1.0, 2.0], "stress_GPa": [-3.42, -1.75, 0.0, 1.86, 3.87], "volume_change_per_unit_strain": 0.69, "defect": {"change_in_formation_energy_meV": [109, 52, 0, -45, -82], "mean_distance_from_Nb_to_its_8_nearest_Ni_Å": [2.503, 2.507, 2.51, 2.516, 2.523]}}, "uniaxial_stress_along_[1 0 0]": {"strain_%": [-1.0, 0.0, 1.0], "stress_GPa": [-1.16, 0.0, 1.02], "volume_change_per_unit_strain": 0.21, "defect": {"change_in_formation_energy_meV": [16, 0, -14], "mean_distance_from_Nb_to_its_8_nearest_Ni_Å": [2.51, 2.51, 2.513]}}}, "run_times": ["PBEsol relaxation, in the DFT code (128 atoms): 68 s on 32 vCPUs (Intel Xeon).", "PBEsol relaxation and search for lower states of the perfect supercell, in the DFT code (128 atoms): 56 s on 32 vCPUs (AMD EPYC).", "PBEsol relaxation and search for lower states, in the DFT code (128 atoms): 132 s on 32 vCPUs (Intel Xeon).", "PBEsol relaxations and searches for lower states under strain of the perfect supercell, in the DFT code, 3 runs (128 atoms): 116 to 393 s each on 32 vCPUs (AMD EPYC).", "PBEsol relaxations and searches for lower states under strain, in the DFT code, 3 runs (128 atoms): 257 to 1,089 s each on 32 vCPUs (Intel Xeon).", "r²SCAN relaxation and search for lower states of the perfect supercell, in the DFT code (128 atoms): 123 s on 32 vCPUs (AMD EPYC).", "r²SCAN relaxation and search for lower states, in the DFT code (128 atoms): 819 s on 32 vCPUs (Intel Xeon).", "RPBE relaxation and search for lower states of the perfect supercell, in the DFT code (128 atoms): 76 s on 32 vCPUs (AMD EPYC).", "RPBE relaxation and search for lower states, in the DFT code (128 atoms): 110 s on 32 vCPUs (AMD EPYC)."]}